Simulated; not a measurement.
{"molecule": "HfCpMe3", "what": "How (cyclopentadienyl)trimethylhafnium ionises, takes up an electron and breaks into ions, in the gas", "formula": "C8H14Hf", "ligands": {"Cp": "cyclopentadienyl", "Me": "methyl"}, "about": "Each species is calculated as one molecule in vacuum, in its lowest form found. Molecules are chosen to fill series, and some have never been made.", "series": ["The ions of MCpMe3, in the gas", "The ions of HfCpX3, in the gas", "The ions of HfCp₄₋ₙMeₙ, in the gas", "The ions of HfCpMeₙ, in the gas", "Ions by the loss of Cp from MCpMe3, in the gas", "Ions by the loss of Cp from HfCpX3, in the gas", "Ions by the loss of Cp from HfCpMeₙ, in the gas", "Ions by the loss of Me from MCpMe3, in the gas", "Ions by the loss of X from HfCpX3, in the gas", "Ions by the loss of Me from HfCp₄₋ₙMeₙ, in the gas", "Ions by the loss of Me from HfCpMeₙ, in the gas"], "method": {"program": "PySCF 2.15.1, with density fitting. Our own code converges most of its orbitals, by direct minimisation, moves the atoms, and does some of its sums in a faster order.", "structures": "Relaxed in ωB97X-D3(BJ) and def2-TZVP (def2-SVP on C and H past 12 atoms), with core potentials beyond Kr, and with diffuse s and p functions for an anion. Differences of its forces gave the harmonic vibrations. Hirshfeld's charges and spins rest on spherical, spin-restricted Hartree–Fock atoms in their ground configurations, with fractional fillings.", "search": "A neutral's shapes, conformers and spins were searched with the learned potential OrbMol-v2, and then with DFT. Each ion was relaxed in its likely spins, first in def2-SVP, from the neutral's structure, from forms that the potential proposed and, with up to 8 atoms, from stretched and bent ones. It's the lowest form that any start reached, even if its bonds changed. Other isomers weren't searched for, and may lie lower.", "energies": "Differences of single points on those structures, with all electrons and scalar relativity (X2C), in x2c-TZVPPall with diffuse s, p and d functions (on H, x2c-TZVPall with a diffuse s). Each electronic state is the lowest found in ωB97X-D3(BJ), and the other methods start from it. Open shells are unrestricted, and so is a singlet where that was found to lower it. The main method is ωB97M-V, whose VV10 term is added after convergence, and B2GP-PLYP is a double hybrid. Each species has the spin that is lowest in ωB97M-V, unless all three other functionals put another lower. PBE0, and r²SCAN more so, tend to spread a hole or an extra electron too widely, which makes such ions too stable. An anion counts only if it holds its electron, in ωB97M-V and at its own structure, since the energy of one that doesn't depends on the basis.", "shared_terms": "Every method's value includes the same spin–orbit shift, from two-component X2C with Boettger's screening, in a split-valence basis, with 30% exact and 70% non-collinear Slater exchange, whose spin part is scaled where a transition metal's spin would otherwise change. In tests that scaling itself lowered a state by up to 0.14 eV (2% of an ionisation energy), and which states had it isn't recorded. The shift can also miss much of a degenerate level's lowering, which matters most in small radicals of heavy metals. Adiabatic values and thresholds are for 0 K, with the same unscaled zero-point energies. Vertical ones have none. An affinity is positive where the anion lies below the neutral.", "neutrals_whose_search_was_refined_in_PBE0-D3(BJ)_in_dft": ["HfCpMe3", "HfMe3", "Cp", "HfCpMe2", "CH3"]}, "checks_against_measurements": ["On 24 measured vertical ionisation energies of transition metals' compounds (d⁰ and d¹⁰ halides and oxides, metallocenes and two carbonyls), ωB97M-V is off by a mean of 0.22 eV (2.3%), which passes the limit of 5% that was set beforehand, as do its trends. It had no case like this one, so this counts as unchecked.", "On 23 measured adiabatic ionisation energies of transition metals' compounds (small oxides, carbonyls, Cp compounds and three monofluorides), ωB97M-V is off by a mean of 0.22 eV (2.9%), which passes the limit of 5% that was set beforehand, as do its trends. It had no case like this one, so this counts as unchecked.", "On 36 measured adiabatic electron affinities of transition metals' compounds (mostly oxides and carbonyls, with only two halides), ωB97M-V is off by a mean of 0.20 eV (9.8%), which passes the limit of 12% that was set beforehand, as do its trends. It had no case like this one, so this counts as unchecked.", "On 14 measured vertical detachment energies (two thirds of them of metal halides' closed-shell anions), ωB97M-V is off by a mean of 0.13 eV (2.7%), but that is too few to judge. It gave no value for 1 more. Its mean signed error is -2.0%, and its largest is 0.22 eV. Its differences between related molecules are 17% off, and 5 of the 5 that are clearly not zero have the right sign. The other methods' mean errors are PBE0-D3(BJ) 11.1% on 14, r²SCAN-D4 15.0% on 14, B2GP-PLYP-D3(BJ) 5.4% on 14, CCSD(T) 1.2% on 14.", "On 16 measured thresholds of dissociative ionisation (of halomethanes, three hydrides and three carbonyls), ωB97M-V is off by a mean of 0.25 eV (2.1%), which passes the limit of 3% that was set beforehand, as do its trends. It had no case like this one, so this counts as unchecked.", "Vertical affinities and the other thresholds have no check of their own."], "check_of_the_search": "120 of these molecules, of up to 25 atoms, were drawn at random and calculated again from other starts, with twice the search. Of 63 main-group ones, 59 kept their ionisation energies and adiabatic affinity within 0.05 eV (about 0.5% of an ionisation energy), and in 1 a value changed by over 0.2 eV or only one search found the ion. Of 57 with a transition metal, 54 kept their ionisation energies and adiabatic affinity within 0.05 eV (about 0.5% of an ionisation energy), and in none a value changed by over 0.2 eV or only one search found the ion.", "check_in_a_second_code": "Psi4 1.11 repeated ωB97M-V's single points for 56 small molecules drawn at random, from its own first guess and with no search for the electronic state. Of 99 adiabatic ionisation energies and affinities, 88 agree within 0.02 eV (about 0.2% of an ionisation energy, or 1% of an affinity), and 9 differ by over 0.1 eV. In 8 of those Psi4's total energies are the higher, as they would be if it stopped in a higher state. The median difference is 0.3 meV. ", "ionisation": {"vertical_ionisation_energy": {"eV": {"ωB97M-V": 9.05, "PBE0-D3(BJ)": 8.59, "r²SCAN-D4": 8.35, "B2GP-PLYP-D3(BJ)": 8.86}, "agreement": "They agree on its sign, and span 0.70 eV (8% of ωB97M-V's).", "of_which_eV": {"spin–orbit": -0.06}}, "adiabatic_ionisation_energy": {"eV": {"ωB97M-V": 8.4, "PBE0-D3(BJ)": 8.21, "r²SCAN-D4": 8.12, "B2GP-PLYP-D3(BJ)": 8.3}, "agreement": "They agree on its sign, and span 0.28 eV (3% of ωB97M-V's).", "of_which_eV": {"zero-point": -0.04, "spin–orbit": -0.01}}, "the_ion's_relaxation_from_the_neutral's_structure_in_ωB97M-V_eV": -0.66, "the_orbital_that_is_emptied_in_ωB97M-V": {"percent_on": {"C 2p": 83, "Hf 5d": 8}, "rms_radius_Å": 2.3, "without_that_electron_it_is_a": "doublet"}}, "attachment": {"adiabatic_electron_affinity": {"eV": {"ωB97M-V": -0.3, "PBE0-D3(BJ)": -0.25, "r²SCAN-D4": -0.2, "B2GP-PLYP-D3(BJ)": -0.31}, "agreement": "They agree on its sign, and span 0.11 eV (37% of ωB97M-V's).", "of_which_eV": {"zero-point": 0.08, "spin–orbit": 0.0}}, "anion's_vertical_detachment_energy": {"eV": {"ωB97M-V": 0.32, "PBE0-D3(BJ)": 0.38, "r²SCAN-D4": 0.43, "B2GP-PLYP-D3(BJ)": 0.29}, "agreement": "They agree on its sign, and span 0.14 eV (44% of ωB97M-V's).", "of_which_eV": {"spin–orbit": 0.01}}, "the_extra_electron's_orbital_in_the_relaxed_anion_in_ωB97M-V": {"percent_on": {"Hf 5d": 64, "C 2p": 19, "H 1s": 6, "Hf 6s": 5, "beyond the free atoms' filled and partly filled shells": 6}, "rms_radius_Å": 2.0, "without_that_electron_it_is_a": "singlet"}, "notes": ["At the neutral's structure, HfCpMe3⁻ isn't bound in these calculations, so no vertical affinity is given.", "In ωB97M-V the anion lies above the neutral and a free electron, so it's at best metastable."]}, "breaking": {"a_threshold_is": "The least energy that an electron has to bring, for two parts at rest in their lowest forms. An ion can appear later than that, since no barrier or rate of breaking is calculated, and attachment happens only at the molecule's resonances, which aren't calculated either. A negative threshold means that the step gives out energy. To break a bond into neutrals or an ion pair, an electron usually has to excite the molecule first, which can take several eV more than the energy given. Only the breaks that are listed were calculated, and another, such as one within a ligand or the loss of H2 or HX, may need less.", "breaks": [{"parts": [{"species": "HfMe3", "name": "trimethylhafnium", "spins": {"HfMe3": "doublet", "HfMe3⁺": "singlet", "HfMe3⁻": "singlet"}, "in_ωB97M-V_eV": {"adiabatic ionisation energy": 6.19, "adiabatic electron affinity": 0.42}}, {"species": "Cp", "name": "cyclopentadienyl radical", "spins": {"Cp": "doublet", "Cp⁺": "triplet", "Cp⁻": "singlet"}, "in_ωB97M-V_eV": {"adiabatic ionisation energy": 8.32, "adiabatic electron affinity": 1.78}}], "thresholds": [{"bond dissociation energy at 0 K": "HfCpMe3 → HfMe3 + Cp", "eV": {"ωB97M-V": 4.79, "PBE0-D3(BJ)": 4.57, "r²SCAN-D4": 4.48, "B2GP-PLYP-D3(BJ)": 4.89}, "agreement": "They agree on its sign, and span 0.41 eV (9% of ωB97M-V's).", "of_which_eV": {"zero-point": -0.22, "spin–orbit": 0.02}}, {"dissociative ionisation": "e⁻ + HfCpMe3 → HfMe3⁺ + Cp + 2 e⁻", "eV": {"ωB97M-V": 10.98, "PBE0-D3(BJ)": 10.75, "r²SCAN-D4": 10.67, "B2GP-PLYP-D3(BJ)": 11.07}, "agreement": "They agree on its sign, and span 0.40 eV (4% of ωB97M-V's).", "of_which_eV": {"zero-point": -0.18, "spin–orbit": 0.0}, "dissociation_energy_of_HfCpMe3⁺_into_these_in_ωB97M-V_eV": 2.58}, {"dissociative ionisation": "e⁻ + HfCpMe3 → HfMe3 + Cp⁺ + 2 e⁻", "eV": {"ωB97M-V": 13.11, "PBE0-D3(BJ)": 12.82, "r²SCAN-D4": 12.67, "B2GP-PLYP-D3(BJ)": 13.07}, "agreement": "They agree on its sign, and span 0.44 eV (3% of ωB97M-V's).", "of_which_eV": {"zero-point": -0.14, "spin–orbit": 0.02}, "dissociation_energy_of_HfCpMe3⁺_into_these_in_ωB97M-V_eV": 4.71}, {"dissociative attachment": "e⁻ + HfCpMe3 → HfMe3⁻ + Cp", "eV": {"ωB97M-V": 4.38, "PBE0-D3(BJ)": 4.19, "r²SCAN-D4": 4.13, "B2GP-PLYP-D3(BJ)": 4.36}, "agreement": "They agree on its sign, and span 0.25 eV (6% of ωB97M-V's).", "of_which_eV": {"zero-point": -0.29, "spin–orbit": 0.02}, "dissociation_energy_of_HfCpMe3⁻_into_these_in_ωB97M-V_eV": 4.08}, {"dissociative attachment": "e⁻ + HfCpMe3 → HfMe3 + Cp⁻", "eV": {"ωB97M-V": 3.01, "PBE0-D3(BJ)": 2.84, "r²SCAN-D4": 2.79, "B2GP-PLYP-D3(BJ)": 3.05}, "agreement": "They agree on its sign, and span 0.26 eV (9% of ωB97M-V's).", "of_which_eV": {"zero-point": -0.22, "spin–orbit": 0.02}, "dissociation_energy_of_HfCpMe3⁻_into_these_in_ωB97M-V_eV": 2.71}, {"ion pair": "e⁻ + HfCpMe3 → HfMe3⁺ + Cp⁻ + e⁻", "eV": {"ωB97M-V": 9.2, "PBE0-D3(BJ)": 9.01, "r²SCAN-D4": 8.98, "B2GP-PLYP-D3(BJ)": 9.23}, "agreement": "They agree on its sign, and span 0.25 eV (3% of ωB97M-V's).", "of_which_eV": {"zero-point": -0.18, "spin–orbit": 0.0}}]}, {"parts": [{"species": "HfCpMe2", "name": "(cyclopentadienyl)dimethylhafnium", "spins": {"HfCpMe2": "doublet", "HfCpMe2⁺": "singlet", "HfCpMe2⁻": "singlet"}, "in_ωB97M-V_eV": {"adiabatic ionisation energy": 5.93, "adiabatic electron affinity": 0.25}}, {"species": "CH3", "name": "methyl radical", "spins": {"CH3": "doublet", "CH3⁺": "singlet", "CH3⁻": "singlet"}, "in_ωB97M-V_eV": {"adiabatic ionisation energy": 9.74, "adiabatic electron affinity": 0.05}}], "thresholds": [{"bond dissociation energy at 0 K": "HfCpMe3 → HfCpMe2 + CH3", "eV": {"ωB97M-V": 3.42, "PBE0-D3(BJ)": 3.28, "r²SCAN-D4": 3.17, "B2GP-PLYP-D3(BJ)": 3.36}, "agreement": "They agree on its sign, and span 0.25 eV (7% of ωB97M-V's).", "of_which_eV": {"zero-point": -0.17, "spin–orbit": 0.01}}, {"dissociative ionisation": "e⁻ + HfCpMe3 → HfCpMe2⁺ + CH3 + 2 e⁻", "eV": {"ωB97M-V": 9.35, "PBE0-D3(BJ)": 9.17, "r²SCAN-D4": 9.13, "B2GP-PLYP-D3(BJ)": 9.28}, "agreement": "They agree on its sign, and span 0.22 eV (2% of ωB97M-V's).", "of_which_eV": {"zero-point": -0.1, "spin–orbit": 0.0}, "dissociation_energy_of_HfCpMe3⁺_into_these_in_ωB97M-V_eV": 0.95}, {"dissociative ionisation": "e⁻ + HfCpMe3 → HfCpMe2 + CH3⁺ + 2 e⁻", "eV": {"ωB97M-V": 13.16, "PBE0-D3(BJ)": 13.27, "r²SCAN-D4": 13.32, "B2GP-PLYP-D3(BJ)": 13.14}, "agreement": "They agree on its sign, and span 0.18 eV (1% of ωB97M-V's).", "of_which_eV": {"zero-point": -0.12, "spin–orbit": 0.01}, "dissociation_energy_of_HfCpMe3⁺_into_these_in_ωB97M-V_eV": 4.76}, {"dissociative attachment": "e⁻ + HfCpMe3 → HfCpMe2⁻ + CH3", "eV": {"ωB97M-V": 3.17, "PBE0-D3(BJ)": 3.03, "r²SCAN-D4": 2.92, "B2GP-PLYP-D3(BJ)": 2.98}, "agreement": "They agree on its sign, and span 0.25 eV (8% of ωB97M-V's).", "of_which_eV": {"zero-point": -0.24, "spin–orbit": -0.01}, "dissociation_energy_of_HfCpMe3⁻_into_these_in_ωB97M-V_eV": 2.87}, {"dissociative attachment": "e⁻ + HfCpMe3 → HfCpMe2 + CH3⁻", "eV": {"ωB97M-V": 3.37, "PBE0-D3(BJ)": 3.35, "r²SCAN-D4": 3.3, "B2GP-PLYP-D3(BJ)": 3.41}, "agreement": "They agree on its sign, and span 0.11 eV (3% of ωB97M-V's).", "of_which_eV": {"zero-point": -0.2, "spin–orbit": 0.01}, "dissociation_energy_of_HfCpMe3⁻_into_these_in_ωB97M-V_eV": 3.07}, {"ion pair": "e⁻ + HfCpMe3 → HfCpMe2⁺ + CH3⁻ + e⁻", "eV": {"ωB97M-V": 9.3, "PBE0-D3(BJ)": 9.25, "r²SCAN-D4": 9.26, "B2GP-PLYP-D3(BJ)": 9.33}, "agreement": "They agree on its sign, and span 0.08 eV (1% of ωB97M-V's).", "of_which_eV": {"zero-point": -0.13, "spin–orbit": 0.0}}]}], "notes": ["In ωB97M-V the lowest dissociative ionisation here is e⁻ + HfCpMe3 → HfCpMe2⁺ + CH3 + 2 e⁻, at 9.35 eV. It's the lowest in the other methods too.", "In ωB97M-V the lowest dissociative attachment here is e⁻ + HfCpMe3 → HfMe3 + Cp⁻, at 3.01 eV. Another is lower in B2GP-PLYP-D3(BJ)."]}, "structures": [{"species": "HfCpMe3", "spin": "singlet", "in_ωB97X-D3(BJ)": {"parts": [{"part": "Hf", "count": 1, "Hirshfeld_charge_e": 0.66}, {"part": "Cp", "count": 1, "distances_Å": {"Hf–C": [2.512, 2.513, 2.515, 2.515, 2.516]}, "Hirshfeld_charge_e": -0.01}, {"part": "Me", "count": 3, "distances_Å": {"Hf–C": 2.228}, "Hirshfeld_charge_e": -0.22}], "angles_degrees": {"C–Hf–C": [105], "C–Hf–Cp": [114]}, "zero_point_energy_eV": 5.104, "atoms_Å": "Hf 0.000 0.000 0.000; C -0.651 -0.729 -2.317; C -1.593 -1.316 -1.433; C -0.906 -2.257 -0.627; C 0.459 -2.258 -1.012; C 0.615 -1.310 -2.055; H -0.858 0.045 -3.056; H -2.654 -1.075 -1.371; H -1.347 -2.861 0.168; H 1.249 -2.865 -0.572; H 1.550 -1.055 -2.556; C 1.522 -0.580 1.520; H 2.523 -0.773 1.093; H 1.630 0.265 2.228; H 1.244 -1.468 2.116; C -1.788 0.613 1.180; H -1.454 1.341 1.946; H -2.284 -0.216 1.714; H -2.560 1.118 0.571; C 0.767 1.895 -0.885; H 0.993 2.590 -0.053; H 0.033 2.402 -1.537; H 1.697 1.777 -1.470"}}, {"species": "HfCpMe3⁺", "spin": "doublet", "⟨S²⟩_in_ωB97M-V": 0.75, "starts_relaxed": {"by the learned potential": 24, "by DFT": 3}, "in_ωB97X-D3(BJ)": {"parts": [{"part": "Hf", "count": 1, "Hirshfeld_charge_e": 0.73, "Hirshfeld_spin": 0.15}, {"part": "Cp", "count": 1, "distances_Å": {"Hf–C": [2.441, 2.451, 2.474, 2.477, 2.483]}, "Hirshfeld_charge_e": 0.2, "Hirshfeld_spin": 0.03}, {"part": "Me", "count": 2, "distances_Å": {"Hf–C": 2.179}, "Hirshfeld_charge_e": -0.12, "Hirshfeld_spin": 0.01}, {"part": "Me", "count": 1, "distances_Å": {"Hf–C": 2.521}, "Hirshfeld_charge_e": 0.32, "Hirshfeld_spin": 0.81}], "angles_degrees": {"C–Hf–C": [103], "C–Hf–Cp": [114, 119]}, "zero_point_energy_eV": 5.06, "atoms_Å": "Hf 0.000 0.000 0.000; C -0.698 -0.694 -2.273; C -1.577 -1.344 -1.368; C -0.812 -2.260 -0.593; C 0.538 -2.169 -1.008; C 0.609 -1.190 -2.043; H -0.972 0.065 -3.007; H -2.657 -1.197 -1.306; H -1.195 -2.922 0.187; H 1.372 -2.747 -0.612; H 1.510 -0.884 -2.575; C 1.457 -0.575 1.516; H 2.471 -0.654 1.082; H 1.495 0.265 2.241; H 1.268 -1.503 2.081; C -1.923 0.857 1.385; H -1.487 1.542 2.122; H -2.173 -0.168 1.695; H -2.403 1.277 0.489; C 0.840 1.826 -0.844; H 0.872 2.572 -0.022; H 0.336 2.291 -1.706; H 1.891 1.647 -1.136"}}, {"species": "HfCpMe3⁻", "spin": "doublet", "⟨S²⟩_in_ωB97M-V": 0.75, "starts_relaxed": {"by the learned potential": 24, "by DFT": 2}, "in_ωB97X-D3(BJ)": {"parts": [{"part": "Hf", "count": 1, "Hirshfeld_charge_e": 0.48, "Hirshfeld_spin": 0.6}, {"part": "Cp", "count": 1, "distances_Å": {"Hf–C": [2.409, 2.476, 2.477, 2.612, 2.612]}, "Hirshfeld_charge_e": -0.41, "Hirshfeld_spin": 0.29}, {"part": "Me", "count": 3, "distances_Å": {"Hf–C": 2.307}, "Hirshfeld_charge_e": -0.35, "Hirshfeld_spin": 0.04}], "angles_degrees": {"C–Hf–C": [89, 117], "C–Hf–Cp": [108, 144]}, "zero_point_energy_eV": 5.022, "atoms_Å": "Hf 0.000 0.000 0.000; C 0.387 -2.173 -1.124; C -0.758 -1.526 -1.703; C -1.787 -1.565 -0.699; C -1.278 -2.233 0.450; C 0.053 -2.605 0.191; H 1.360 -2.300 -1.603; H -0.877 -1.222 -2.744; H -2.788 -1.139 -0.793; H -1.810 -2.375 1.392; H 0.733 -3.082 0.896; C 2.182 -0.150 0.736; H 2.864 -0.021 -0.133; H 2.388 0.701 1.416; H 2.493 -1.074 1.259; C -1.548 0.893 1.460; H -1.047 1.660 2.085; H -2.077 0.203 2.144; H -2.325 1.433 0.875; C 0.440 2.126 -0.799; H 0.782 2.789 0.024; H -0.453 2.607 -1.247; H 1.236 2.139 -1.571"}}], "run_times": ["ωB97X-D3(BJ) relaxations of a neutral species, with its vibrations, and its single points in four functionals and with spin–orbit coupling, and its ions at that structure, its Hartree–Fock orbitals and its dipole in small fields, in PySCF (23 atoms): 893 s on 16 vCPUs (AMD EPYC).", "search over the ions' shapes, conformers and spins, with the learned potential OrbMol-v2, 5 runs (4 to 23 atoms): 24 to 246 s each on 4 vCPUs (AMD EPYC, Intel Xeon).", "ωB97X-D3(BJ) relaxations of a cation, with its vibrations, and its single points in four functionals and with spin–orbit coupling, in PySCF (23 atoms): 1,107 s on 16 vCPUs (AMD EPYC).", "ωB97X-D3(BJ) relaxations of an anion, with its vibrations, and its single points in four functionals and with spin–orbit coupling, in PySCF (23 atoms): 1,983 s on 16 vCPUs (Intel Xeon).", "ωB97X-D3(BJ) relaxations of a neutral species, with its vibrations, and its single points in four functionals and with spin–orbit coupling, and its ions at that structure, its Hartree–Fock orbitals and its dipole in small fields, in PySCF, 2 runs (13 to 19 atoms): 410 to 1,620 s each on 8 vCPUs (AMD EPYC).", "ωB97X-D3(BJ) relaxations of a cation, with its vibrations, and its single points in four functionals and with spin–orbit coupling, in PySCF, 2 runs (13 to 19 atoms): 212 to 1,264 s each on 8 vCPUs (AMD EPYC).", "ωB97X-D3(BJ) relaxations of an anion, with its vibrations, and its single points in four functionals and with spin–orbit coupling, in PySCF, 2 runs (13 to 19 atoms): 602 to 2,039 s each on 8 vCPUs (AMD EPYC).", "ωB97X-D3(BJ) relaxations of a neutral species, with its vibrations, and its single points in four functionals and with spin–orbit coupling, and its ions at that structure, its Hartree–Fock orbitals and its dipole in small fields, in PySCF, 2 runs (4 to 10 atoms): 35 to 519 s each on 4 vCPUs (AMD EPYC).", "ωB97X-D3(BJ) relaxations of a cation, with its vibrations, and its single points in four functionals and with spin–orbit coupling, in PySCF, 2 runs (4 to 10 atoms): 17 to 537 s each on 4 vCPUs (AMD EPYC).", "ωB97X-D3(BJ) relaxations of an anion, with its vibrations, and its single points in four functionals and with spin–orbit coupling, in PySCF, 2 runs (4 to 10 atoms): 29 to 441 s each on 4 vCPUs (AMD EPYC)."]}